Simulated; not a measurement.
{"formula": "Ca2SiSe4", "space_group": "Pnma", "property": "lattice thermal conductivity", "of": {"temperature_K": 300}, "method": {"name": "the phonons' Boltzmann equation with three-phonon, four-phonon and isotope scattering, and wave-like tunnelling between branches, on forces from r²SCAN+rVV10", "program": "The DFT code, phono3py 4.13 and FourPhonon 1.3, with our own scripts for the force constants", "known_error": "In our test of r²SCAN near 300 K on 44 crystals that are bonded in three dimensions, it lay typically 13% above single crystals' measured values and 50% above polycrystals', and one in ten was off by a factor of 2."}, "notes": ["The crystal is taken as perfectly ordered, and any mixing of its elements on one kind of site, as in a solid solution, would usually lower the conductivity, and greatly if their masses differ widely.", "The conductivity is a mean over directions, for the perfect lattice as it is at 0 K, whether or not that survives to this temperature.", "The force constants were fitted to the forces in 50 randomly displaced supercells, with Born charges found by perturbation theory with r²SCAN.", "The strongest bonds set the cubic forces' share, which says little of a loosely held atom.", "The carriers' medians are weighted by the heat that each mode carries, and that of the free path needn't be the product of the other two. These medians follow whichever modes still carry the heat, so more scattering can raise them.", "Branches are counted from the lowest at each wavevector.", "The phonons' mesh has 189 wavevectors, and a listed mode's share of the heat is that of all its equivalent wavevectors together. The modes nearest Γ also stand for the longer waves that the mesh misses, so their shares, and those of the lowest frequencies, depend on the mesh.", "Tunnelling between branches is in the conductivity, and is left out of the shares of the heat and of the medians.", "An element's sites are numbered in the order in which the structure lists them.", "Wavevectors q are in the reciprocal axes of the conventional cell.", "The remaining notes are on the crystal's structure and ground state.", "The gap in r²SCAN+rVV10 is typically 20 to 30% too narrow, by our tests."], "caution": "The crystal's structure or ground state is in some doubt; see the notes after the results.", "structure": {"cell": {"a": 14.038, "b": 8.527, "c": 6.521}, "sites": [["Ca", "4a", 0, 0, 0], ["Ca", "4c", 0.2275, 0.25, 0.4767], ["Si", "4c", 0.4074, 0.25, 0.9005], ["Se", "4c", 0.0586, 0.25, 0.7297], ["Se", "4c", 0.4085, 0.25, 0.2464], ["Se", "8d", 0.1702, 0.5399, 0.2606]], "relaxed_in": "r²SCAN+rVV10", "starting_structure": "a calculated one from the Materials Project"}, "values": {"conductivity_W_per_m_K": 2.3, "conductivity_by_axis_W_per_m_K": {"a": 1.6, "b": 2.4, "c": 3.1}, "isotopically_pure_conductivity_W_per_m_K": 2.4, "conductivity_in_100_nm_grains_W_per_m_K": 1.7, "conductivity_by_axis_within_one_100_nm_grain_W_per_m_K": {"a": 1.1, "b": 1.6, "c": 2.3}, "frequency_below_which_heat_is_carried_in_100_nm_grains_cm-1": {"50%": 49, "90%": 122}, "percent_of_heat_by_the_lowest_three_branches_in_100_nm_grains": 37, "lattice_thermal_diffusivity_mm2_per_s": 1.7, "isochoric_heat_capacity_MJ_per_m3_K": 1.37, "heat_carriers": {"median_free_path_nm": 32, "median_speed_km_per_s": 1.8, "median_lifetime_ps": 17, "percent_of_heat_capacity_that_carries_half_the_heat": 1.1}, "frequency_below_which_heat_is_carried_cm-1": {"50%": 35, "90%": 106}, "percent_of_heat_by_frequency_cm-1": {"0 to 20": 15, "20 to 40": 41, "40 to 60": 16, "60 to 80": 11, "80 to 100": 6, "100 to 120": 4, "120 to 140": 3, "over 140": 5}, "percent_of_heat_by_branch": {"1": 18, "2": 21, "3": 11, "4": 10, "5": 3, "6": 2, "7 to 84": 36}, "modes_that_carry_the_most_heat": [{"branch": 2, "at": "q = (1/3, 1/7, 1/9)", "equivalent_wavevectors": 8, "frequency_cm-1": 25, "speed_km_per_s": 2.0, "lifetime_ps": 55, "percent_of_heat": 3.6}, {"branch": 3, "at": "q = (0, 0, 1/9)", "equivalent_wavevectors": 2, "frequency_cm-1": 27, "speed_km_per_s": 4.6, "lifetime_ps": 40, "percent_of_heat": 3.5}, {"branch": 3, "at": "q = (0, 1/7, 0)", "equivalent_wavevectors": 2, "frequency_cm-1": 23, "speed_km_per_s": 3.9, "lifetime_ps": 52, "percent_of_heat": 3.1}, {"branch": 4, "at": "q = (0, 1/7, 1/9)", "equivalent_wavevectors": 4, "frequency_cm-1": 35, "speed_km_per_s": 4.1, "lifetime_ps": 24, "percent_of_heat": 2.9}, {"branch": 2, "at": "q = (0, 1/7, 1/9)", "equivalent_wavevectors": 4, "frequency_cm-1": 18, "speed_km_per_s": 2.2, "lifetime_ps": 78, "percent_of_heat": 2.8}, {"branch": 2, "at": "q = (1/3, 0, 1/9)", "equivalent_wavevectors": 4, "frequency_cm-1": 21, "speed_km_per_s": 2.0, "lifetime_ps": 64, "percent_of_heat": 2.4}, {"branch": 1, "at": "q = (0, 1/7, 0)", "equivalent_wavevectors": 2, "frequency_cm-1": 11, "speed_km_per_s": 1.9, "lifetime_ps": 150, "percent_of_heat": 2.2}, {"branch": 4, "at": "q = (1/3, 0, 0)", "equivalent_wavevectors": 2, "frequency_cm-1": 27, "speed_km_per_s": 2.9, "lifetime_ps": 34, "percent_of_heat": 1.9}], "heat_capacity_weighted_anharmonic_linewidth_percent_of_frequency": 1.7, "cubic_forces_at_classical_thermal_displacements_percent_of_harmonic": 19, "four_phonon_percent_of_heat_carrying_phonons_scattering": 11, "tunnelling_percent_of_conductivity": 9}, "ground_state": {"method": "r²SCAN+rVV10", "program": "dft", "energy_above_hull_meV_per_atom": 8, "magnetic_order": "none"}, "notes_on_the_results": {"notes": ["The conductivity would be 13% higher without four-phonon scattering, and 1% lower in the relaxation-time approximation.", "Our own correction for the longest sound waves, which phono3py's mesh samples poorly, gives 12% of the conductivity.", "The grains' walls are taken to scatter every phonon. The conductivity in grains includes 0.21 W/(m K) of tunnelling, which was calculated again with the walls' scattering added to the modes' widths. The values by axis within one grain include tunnelling.", "Tunnelling isn't calculated again for the mean values without four-phonon scattering and with one isotope of each element, but is held at 0.21 W/(m K).", "By the fitted force constants, the lowest optical mode at Γ is 31 cm⁻¹, with 74% of its kinetic energy on Se (48% on Se1 and 19% on Se3) and 23% on Ca (21% on Ca1); and the lowest mode of the waves that double the cell, at q = (1/2, 0, 0), is 22 cm⁻¹, moving the atoms mostly along b, with 75% of its kinetic energy on Se (30% on Se3 and 27% on Se1) and 19% on Ca (12% on Ca1). Under 40 cm⁻¹ the fit can be off by tens of cm⁻¹, and can hide a weak instability. A mode can be low because its atoms are heavy, so these shares needn't show which atom is held most loosely.", "A separate calculation of its harmonic spectrum, by frozen waves, found no imaginary mode at its own wavevectors.", "The remaining notes are on the crystal's structure and ground state.", "Learned potentials relaxed some other structures of this formula and put them higher, and DFT didn't calculate them, so one may still be lower."]}, "run_times": {"this_property": ["Drawing of randomly displaced supercells: 2 s on 4 vCPUs (AMD EPYC).", "r²SCAN+rVV10 single point, 54 runs: from 19 s (84 atoms, 3 k-points) to 96 s (140 atoms, 2×2×2 k-mesh) on 16 vCPUs (AMD EPYC), summing to 33 min.", "r²SCAN DFPT permittivity and Born charges with their ground state (28 atoms, 24 k-points, further k-points of its own for the field's response): 1.9 min on 16 vCPUs (AMD EPYC).", "phono3py and FourPhonon, phonon Boltzmann transport with three-phonon scattering and randomly sampled four-phonon processes, after a fit of force constants to given forces (28 atoms, 189 three-phonon q-points): 7.6 min on 16 vCPUs (AMD EPYC).", "Together these used 11 vCPU-hours."]}}